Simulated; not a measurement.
{"formula": "SrIrPdGe2", "space_group": "P4/nmm", "property": "relaxed structure and formation energy", "method": {"name": "r²SCAN", "program": "dft", "known_error": "On alloys and other crystals with few anions or none in our tests, it missed measured formation enthalpies by 0.05 eV per atom and volumes by 1.5% on average. Its competing phases and elements may have used any of our builds. Put on one zero, their energies agreed within 0.13 meV per atom in nine of ten, but about one magnetic run in fifty ended in another state."}, "notes": ["A learned potential took the relaxation's first steps, and DFT finished it. No distortion of lower symmetry was looked for, except any that an order of spins or orbitals brings, so the crystal may be unstable against one.", "The values with spin–orbit coupling rest on a further run, with no atom moved. All the others leave it out.", "The hull is built from a list of measured and predicted phases of these elements, in the same method. Most of those were relaxed by a learned potential and then loosely by DFT, which in a few left the potential's cell as it was.", "In our tests the cohesive energies of 22 transition metals missed by 0.4 eV per atom on average, and a compound carries its elements' errors in proportion.", "The states at the Fermi level are averaged over about 0.1 eV.", "A label such as Ge1 counts that element's sites, in the structure's order.", "Our list of phases has no other structure of this formula, so none was compared."], "structure": {"origin_choice": 2, "cell": {"a": 4.442, "c": 9.8}, "sites": [["Sr", "2c", 0.25, 0.25, 0.2519], ["Ir", "2c", 0.25, 0.25, 0.623], ["Pd", "2a", 0.75, 0.25, 0], ["Ge", "2b", 0.75, 0.25, 0.5], ["Ge", "2c", 0.25, 0.25, 0.8723]], "relaxed_in": "r²SCAN", "before_relaxation": {"source": "a calculated one from the Open Quantum Materials Database", "space_group": "P4/nmm", "origin_choice": 2, "cell": {"a": 4.482, "c": 9.871}, "sites": [["Sr", "2c", 0.25, 0.25, 0.251], ["Ir", "2c", 0.25, 0.25, 0.6228], ["Pd", "2a", 0.75, 0.25, 0], ["Ge", "2b", 0.75, 0.25, 0.5], ["Ge", "2c", 0.25, 0.25, 0.8723]]}}, "values": {"formation_energy_eV_per_atom": -0.688, "energy_above_hull_meV_per_atom": 38, "cohesive_energy_eV_per_atom": 4.84, "band_gap_eV": 0.0, "states_at_fermi_level_per_eV_per_atom": 0.54, "unenhanced_sommerfeld_coefficient_mJ_per_K2_per_mol_of_atoms": 1.26, "density_g_per_cm3": 9.13, "volume_Å3_per_atom": 19.34, "magnetic_order": "none", "formation_energy_with_spin_orbit_eV_per_atom": -0.681, "band_gap_with_spin_orbit_eV": 0.0, "states_at_fermi_level_with_spin_orbit_per_eV_per_atom": 0.56, "dimensions_of_bonding": 3, "is_polar": false, "nearest_neighbours_Å": {"Ir–Ge": 2.44, "Pd–Ge": 2.55, "Sr–Ge": 3.29}, "neighbours": {"Sr": "8 Ge (4 at 3.29 and 4 at 3.37 Å), 4 Pd at 3.32 Å and 4 Ir at 3.37 Å [1 more Ge at 3.72 Å]", "Ir": "5 Ge (1 at 2.44 and 4 at 2.53 Å) and 4 Sr at 3.37 Å", "Pd": "4 Ge at 2.55 Å, 4 Pd at 3.14 Å and 4 Sr at 3.32 Å", "Ge1": "4 Ir at 2.53 Å, 4 Ge at 3.14 Å and 4 Sr at 3.29 Å", "Ge2": "1 Ir at 2.44 Å, 4 Pd at 2.55 Å and 4 Sr at 3.37 Å [1 more Sr at 3.72 Å]"}, "shortest_distances_of_other_pairs_Å": {"Ir–Ir": 3.96}, "lowest_mixture_of_other_formulas": [{"formula": "SrIr2Ge2", "space_group": "I4/mmm", "share_of_atoms": 0.5, "formation_energy_eV_per_atom": -0.721, "structure_is_from": "the Materials Project"}, {"formula": "SrPd2Ge2", "space_group": "I4/mmm", "share_of_atoms": 0.5, "formation_energy_eV_per_atom": -0.731, "structure_is_from": "the Materials Project"}], "energy_above_that_mixture_meV_per_atom": 38}, "notes_on_the_results": {"notes": ["The formation energy is relative to fcc Sr (ferromagnetic in r²SCAN, unlike the real metal; the moments lower that metal by about 8 meV per Sr atom), fcc Ir, fcc Pd (ferromagnetic in r²SCAN, unlike the real metal; the moments lower that metal by about 10 meV per Pd atom) and diamond Ge.", "No lower state came from starting with parallel or opposed spins."]}, "run_times": {"relaxation_and_ground_state": ["The learned potential PET-MAD, first guess at the structure, which DFT may not use (10 atoms): 11 s on 4 vCPUs (AMD EPYC).", "r²SCAN single point, 8 runs (10 atoms): from 9 s (196 k-points, light settings) to 24 s (192 k-points, spin-polarised, light settings) on 4 vCPUs (AMD EPYC), summing to 2.1 min.", "r²SCAN single point, 4 runs (20 atoms, spin-polarised, light settings): from 13 s (98 k-points) to 25 s (96 k-points) on 16 vCPUs (AMD EPYC), summing to 69 s.", "r²SCAN relaxation (10 atoms, 196 k-points, 5 steps): 21 s on 4 vCPUs (AMD EPYC).", "r²SCAN single point with band energies (10 atoms, 256 k-points, bands at 126 k-points): 15 s on 16 vCPUs (AMD EPYC).", "r²SCAN single point with density of states (10 atoms, 147 k-points, 1,176-point k-mesh for the density of states): 11 s on 16 vCPUs (AMD EPYC).", "r²SCAN+SOC single point with density of states (10 atoms, 147 k-points, 1,176-point k-mesh for the density of states): 38 s on 16 vCPUs (AMD EPYC).", "Together these used 46 vCPU-minutes."]}}